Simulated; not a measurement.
{"formula": "Mo2C", "space_group": "Pbcn", "property": "dilute substitutional solute", "of": {"solute": "Ti", "on_the_site_of": "Mo"}, "method": {"name": "r²SCAN supercell, relaxed in a fixed cell and corrected for its strain", "program": "dft", "known_error": "In pure non-magnetic metals, plain r²SCAN missed 22 measured heats of solution by 0.13 eV on average and up to 0.5, 32 changes of volume by 0.6 Å³ and up to 3.8, with transition metals' the worst, and 18 bindings with a vacancy by 0.07 eV and up to 0.2, and all three heats at saturation were 0.3 to 0.7 eV too high; no compound was checked."}, "notes": ["One atom of Ti took the place of one of Mo in a supercell of 48 atoms that repeats every 9.3 Å, and the atoms were relaxed in the fixed cell.", "No site between the atoms was calculated. Each relaxation kept its starting symmetry, so a lower form with less would have been missed. Zero-point motion and the entropy of vibrations are left out."], "values": {"replaces": "Mo", "heat_of_solution_from_its_element_eV": -1.58, "chemical_potential_of_the_replaced_atom_for_that_heat_from_its_element_eV": -0.08, "heat_of_solution_at_saturation_eV": 0.26, "change_of_volume_Å3_per_solute_atom": 0.0}, "structure": {"cell": {"a": 4.721, "b": 6.053, "c": 5.211}, "sites": [["Mo", "8d", 0.2456, 0.1223, 0.0797], ["C", "4c", 0, 0.3778, 0.25]], "relaxed_in": "r²SCAN", "starting_structure": "a calculated one from the Materials Project"}, "ground_state": {"method": "r²SCAN", "program": "dft", "energy_above_hull_meV_per_atom": 0, "magnetic_order": "none"}, "notes_on_the_results": {"notes": ["Its heat of solution on Mo is −1.58 eV, counted from ω-Ti (space group P6/mmm, lower in r²SCAN than its usual form), so dissolving it gives off heat. That is for the growth of the host that favours the solute most, with a chemical potential, counted from the element at 0 K, of −0.08 eV for Mo, in equilibrium with solid MoC from the Materials Project. At saturation the heat on Mo is 0.26 eV, with chemical potentials, counted from the elements at 0 K, of −1.77 eV for Ti and 0.00 eV for Mo, in equilibrium with elemental Mo and solid TiMo₂C₂ from our own calculations. That heat depends on how stable solid TiMo₂C₂ really is, for which only a predicted structure was used. The higher that is, the less dissolves there. The other elements' sites weren't calculated, and may be cheaper.", "Relaxing moves the nearest atoms: 3 C by under 0.01 Å on average. By the cell's stress and the host's bulk modulus, each atom of Ti would hardly change the crystal's volume, by 0.0 Å³. The Ti has next to no moment."]}, "run_times": {"this_property": ["Choice of a supercell: 1 s on 16 vCPUs (Intel Xeon).", "r²SCAN single point (12 atoms, 1,024 k-points): 49 s on 4 vCPUs (Intel Xeon Platinum 8259CL).", "r²SCAN single point, 4 runs: from 7 s (12 atoms, 1,024 k-points) to 3.2 min (48 atoms, 256 k-points) on 16 vCPUs (AMD EPYC), summing to 4.6 min.", "r²SCAN relaxation in a fixed cell, 2 runs (48 atoms, 3×3×3 k-mesh, 4 steps): 33 to 56 s each on 16 vCPUs (AMD EPYC).", "Together these used 1.7 vCPU-hours.", "Its runs, timed or not, include those on the perfect crystal, but not any shared ones behind its elements' energies and its competing phases."]}}